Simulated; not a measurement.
{"formula": "Ag2CdSiSe4", "space_group": "I-42m", "property": "effective masses", "method": {"name": "r²SCAN+rVV10 without spin–orbit coupling or phonons, as the bare bands' conductivity masses, averaged over each edge's carriers at 300 K", "program": "The DFT code and BoltzTraP2 26.3.1"}, "notes": ["A carrier's mass is the harmonic mean over directions.", "The distance to the next band is the least at one k-point, among the states within 0.1 eV of the edge.", "Coordinates of k are in the reciprocal axes of the conventional cell.", "The remaining notes are on the crystal's structure and ground state.", "r²SCAN+rVV10 puts Cu's and Ag's filled d levels too high, so such a compound's gap is typically 0.6 to 1.1 eV too narrow, and can close."], "caution": "Some of these results are doubtful; see the notes after them.", "structure": {"cell": {"a": 5.801, "c": 12.022}, "sites": [["Ag", "4d", 0, 0.5, 0.25], ["Cd", "2a", 0, 0, 0], ["Si", "2b", 0, 0, 0.5], ["Se", "8i", 0.2217, 0.2217, 0.3846]], "relaxed_in": "r²SCAN+rVV10", "starting_structure": "a calculated one, made by putting other elements into a structure from the Materials Project or the Crystallography Open Database and relaxing it with the learned potential PET-OMat"}, "values": {"electron_mass_mₑ": 0.13, "electron_masses_by_direction_mₑ": {"in the ab plane": 0.12, "along c": 0.16}, "electron_density_of_states_mass_mₑ": 0.12, "effective_density_of_conduction_states_at_300_K_per_cm3": 1.1e+18, "conduction_bottom_at": "Γ", "distance_to_the_next_conduction_band_eV": 1.71, "hole_mass_mₑ": 0.93, "hole_masses_by_direction_mₑ": {"in the ab plane": 0.63, "along c": 21}, "hole_density_of_states_mass_mₑ": 2.5, "effective_density_of_valence_states_at_300_K_per_cm3": 1e+20, "valence_top_at": "zone-boundary point k = (0.5, 0.5, 0)", "distance_to_the_next_valence_band_eV": 0.0}, "ground_state": {"method": "r²SCAN+rVV10", "program": "dft", "energy_above_hull_meV_per_atom": 30, "magnetic_order": "none"}, "notes_on_the_results": {"notes": ["The gap of these bands, 0.78 eV, is well under HSE06's with spin–orbit coupling, 1.40, so a light band's mass is probably too light."], "on_the_method": {"known_error": "These bands' gap is far from HSE06's, which our tests don't cover, and a light band's mass can then be off by a factor of two or more."}}, "run_times": {"this_property": ["r²SCAN+rVV10 single point with band energies (8 atoms, 147 k-points, bands at 30 k-points): 16 s on 4 vCPUs (AMD EPYC).", "r²SCAN+rVV10 single point with band energies, 5 runs (8 atoms, 147 k-points): from 16 s (bands at 170 k-points) to 28 s (bands at 320 k-points) on 16 vCPUs, summing to 1.8 min.", "BoltzTraP2, band interpolation and Boltzmann transport (8 atoms, 3 bands, 518 irreducible k-points): 12 s on 4 vCPUs (AMD EPYC).", "Together these used 30 vCPU-minutes."]}}